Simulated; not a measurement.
{"formula": "Ga3BN4", "space_group": "Cm", "property": "dielectric response", "method": {"name": "r²SCAN perturbation theory, at 0 K", "program": "dft", "known_error": "In our tests against measurements, in r²SCAN, electronic permittivities of main-group and closed-shell compounds were typically 4% too high (65 crystals)."}, "notes": ["The indices and the reflectance, at normal incidence, hold well below the gap and above the vibrations, and the polarisability is by Clausius and Mossotti's relation. A single permittivity is a mean over directions, and the single index and the reflectance follow from the mean electronic permittivity. The principal indices are listed lowest first, and the birefringence is their spread.", "Tensors have x along a and y in the plane of a and b, and a Born tensor is that of the atom at its site's listed position, with a row for each direction of the field. An element's sites are numbered in the structure's order.", "The listed frequencies are harmonic, at Γ and transverse, with each degenerate set given once, and a negative one is imaginary. Stability away from Γ wasn't calculated.", "The remaining notes are on the crystal's structure and ground state.", "The gap in r²SCAN is typically 20 to 30% too narrow, by our tests."], "caution": "The crystal's structure or ground state is in some doubt; see the notes after the results.", "structure": {"cell": {"a": 11.122, "b": 3.045, "c": 5.264, "beta": 117}, "sites": [["Ga", "2a", 0, 0, 0], ["Ga", "2a", 0.2404, 0, 0.5795], ["Ga", "2a", 0.4822, 0, 0.4809], ["B", "2a", 0.7351, 0, 0.0501], ["N", "2a", 0.0517, 0, 0.3894], ["N", "2a", 0.2871, 0, 0.256], ["N", "2a", 0.5748, 0, 0.8993], ["N", "2a", 0.8011, 0, 0.8373]], "relaxed_in": "r²SCAN", "starting_structure": "an ordered model of a disordered alloy, made by putting other elements into a structure from the Materials Project or the Crystallography Open Database and relaxing it with the learned potential PET-OMat"}, "values": {"static_permittivity": null, "electronic_permittivity": 5.39, "ionic_permittivity": null, "refractive_index": 2.32, "principal_refractive_indices": [2.304, 2.311, 2.351], "birefringence": 0.047, "reflectance_below_the_gap": 0.158, "electronic_polarisability_Å3_per_formula_unit": 11.3, "static_permittivity_tensor": null, "electronic_permittivity_tensor": [[5.36, 0, 0.09], [0, 5.34, 0], [0.09, 0, 5.48]], "born_charges_e": [{"site": "Ga1", "mean": 2.67, "tensor": [[2.88, 0, -0.01], [0, 2.55, 0], [0.03, 0, 2.57]]}, {"site": "Ga2", "mean": 2.62, "tensor": [[2.59, 0, 0.06], [0, 2.53, 0], [-0.03, 0, 2.74]]}, {"site": "Ga3", "mean": 2.57, "tensor": [[2.52, 0, 0.16], [0, 2.56, 0], [0.21, 0, 2.63]]}, {"site": "B", "mean": 2.46, "tensor": [[2.62, 0, -0.05], [0, 2.52, 0], [0.02, 0, 2.26]]}, {"site": "N1", "mean": -2.62, "tensor": [[-2.7, 0, -0.06], [0, -2.58, 0], [-0.03, 0, -2.58]]}, {"site": "N2", "mean": -2.5, "tensor": [[-2.19, 0, -0.12], [0, -2.9, 0], [-0.1, 0, -2.4]]}, {"site": "N3", "mean": -2.61, "tensor": [[-2.96, 0, -0.29], [0, -2.33, 0], [-0.47, 0, -2.55]]}, {"site": "N4", "mean": -2.59, "tensor": [[-2.76, 0, 0.31], [0, -2.36, 0], [0.38, 0, -2.66]]}], "infrared_active_frequencies_cm-1": [-175, 151, 158, 194, 205, 233, 363, 372, 468, 483, 592, 602, 638, 652, 658, 698, 726, 767, 775, 808, 825], "permittivity_that_each_adds": null, "other_optical_frequencies_cm-1": [], "highest_polar_longitudinal_frequency_cm-1": 954}, "ground_state": {"method": "r²SCAN", "program": "dft", "energy_above_hull_meV_per_atom": 271, "magnetic_order": "none"}, "notes_on_the_results": {"notes": ["The static permittivity is too unsure to count as a result. A vibration at Γ is imaginary, at 175i cm⁻¹, so in r²SCAN the crystal would distort, unless zero-point motion or heat holds it. The ions' response holds only at a minimum. Moving the atoms along the vibration at 175i cm⁻¹ would lower the space group to P1. From the electrons and the real vibrations alone, the static permittivity would be 9.40 along b, and from 9.76 to 10.3 in the plane of a and c, with a mean of 9.81.", "The lowest optical vibration's kinetic energy is 52% N and 41% B, and the highest one's 62% B and 38% N.", "By site, the lowest vibration's kinetic energy is 50% N2 and 41% B.", "The remaining notes are on the crystal's structure and ground state.", "Another structure of this formula, one from the Materials Project in space group P-43m, lies 45 meV per atom below the crystal."]}, "run_times": {"this_property": ["r²SCAN DFPT Γ-point phonons, permittivity and Born charges with their ground state (8 atoms, 200 k-points, further k-points of its own for the field's response): 26 s on 16 vCPUs (Intel Xeon)."]}}